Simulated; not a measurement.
{"formula": "Mg2TeSe", "space_group": "I-42d", "property": "point defect", "of": {"defect": "Se vacancy"}, "method": {"name": "HSE06 supercell at one k-point, with the atoms held where r²SCAN+rVV10 left them after a search in PBEsol, and corrected for its size", "program": "VASP 6.6.1, with our DFT code for the band gap and the permittivities, and pydefect 0.10.1 for the correction", "known_error": "Seven anion vacancies' levels were 0.5 eV from measured ones on average."}, "notes": ["Charges from +2 to −2 were calculated, in a supercell of 48 atoms whose images lie 11.6 Å apart. There, at one mean-value k-point, away from Γ, VASP relaxed 13 defect structures with PBEsol, and then, with r²SCAN+rVV10, the best at each charge that the defect held. A relaxation stops, often at its first step in the second functional, once it is predicted to gain under 4 meV more in the first or 8 meV in the second, and that gain is counted. One that runs out of steps may have up to 50 meV left. The size correction (after Kumagai and Oba) uses a static permittivity of 7.0 to 7.1 by axis.", "The remaining notes are on the crystal's structure and ground state.", "The gap in r²SCAN+rVV10 is typically 20 to 30% too narrow, by our tests.", "With spin–orbit coupling a gap in r²SCAN+rVV10 is usually too narrow, so it needn't be nearer the real one than the gap without."], "caution": "Some of these results are doubtful; see the notes after them.", "values": {"host_band_gap_eV": 3.27, "stable_charges": [2, 0, -1], "transition_levels": [{"charges": "+2/0", "above_valence_band_eV": 1.62, "below_conduction_band_eV": 1.65}, {"charges": "0/-1", "above_valence_band_eV": 3.1, "below_conduction_band_eV": 0.17}]}, "structure": {"cell": {"a": 6.189, "c": 12.314}, "sites": [["Mg", "8d", 0.2773, 0.25, 0.125], ["Te", "4a", 0, 0, 0], ["Se", "4b", 0, 0, 0.5]], "relaxed_in": "r²SCAN+rVV10", "starting_structure": "a calculated one from the Alexandria database"}, "ground_state": {"method": "r²SCAN+rVV10", "program": "our DFT code", "energy_above_hull_meV_per_atom": 22, "magnetic_order": "none"}, "notes_on_the_results": {"notes": ["VASP then ran HSE06 on four of the defect's structures and on the perfect cell, with the atoms held. Those are the states that were stable in r²SCAN or might become so, and the hybrid hasn't tested any other charge. The valence-band top is the perfect cell's highest level, moved by r²SCAN's step from its k-point to the true top, and the gap of 3.3 eV is HSE06's by our DFT code. These values leave out spin–orbit coupling, which narrows the ground state's gap by 0.17 eV.", "As the Fermi level rises through the gap, the defect's charge goes from +2 to 0, then −1. (+2/0) lies 1.62 eV above the valence-band top and 1.65 eV below the conduction-band bottom. It takes more than one electron at once (negative U), and there the charge +1 lies 0.16 eV higher. (0/−1) lies 3.10 eV above the valence-band top and 0.17 eV below the conduction-band bottom.", "Counting from the valence-band top, the study from r²SCAN+rVV10's energies, in the same gap, has (+2/0) at 1.51 eV; (0/−1) at 3.05 eV.", "At a charge of +2, its 4 nearest Mg (at first 2.58 Å away) move about 0.75 Å outwards. At a charge of 0, its 4 nearest Mg (at first 2.58 Å away) move about 0.3 Å inwards. At a charge of −1, with one unpaired electron and 60% of the atoms' spin on four Mg and one Te, its 4 nearest Mg (at first 2.58 Å away) move about 0.4 Å inwards.", "HSE06 often makes so wide a gap too narrow, by a few tenths of an eV or, in the widest, by over 2 eV, so levels may lie further from one edge or both than is given, and one just inside the true gap may be missed.", "The remaining notes are on the crystal's structure and ground state.", "An estimate puts this formula's other structure higher. It rests on a stored DFT result in our DFT code's r²SCAN, shifted by a fit to the scale of our DFT code's r²SCAN+rVV10. Only the shift depends on a structure that a learned potential relaxed."]}, "run_times": {"this_property": ["Our DFT code, r²SCAN single point, 2 runs (8 atoms): 7 s (36 k-points) and 9 s (144 k-points) on 4 vCPUs (AMD EPYC).", "Our DFT code, r²SCAN single point with band energies, 3 runs (8 atoms): from 10 s (36 k-points, bands at 9 k-points) to 12 s (36 k-points, bands at 49 k-points) on 4 vCPUs (AMD EPYC), summing to 33 s.", "Our DFT code, HSE06 single point with band energies (8 atoms, 3×3×3 k-mesh, bands at 2 k-points): 22 s on 16 vCPUs (AMD EPYC).", "Our DFT code, r²SCAN DFPT Γ-point phonons, permittivity and Born charges with their ground state (8 atoms, 36 k-points, further k-points of its own for the field's response): 87 s on 4 vCPUs (AMD EPYC).", "pydefect, finite-size charge corrections, 17 runs: 2 to 3 s each on 4 vCPUs, summing to 38 s.", "Its runs, timed or not, include those on the perfect crystal, and the semilocal search for the defect's structures."]}}